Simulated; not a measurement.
{"formula": "BaThBr6", "space_group": "Pmma", "property": "point defect", "of": {"defect": "Br vacancy", "site": ["Br", "2f", 0.25, 0.5, 0.0405]}, "method": {"name": "HSE06 supercell at one k-point, with the atoms held where r²SCAN+rVV10 left them after a search in PBEsol, and corrected for its size", "program": "VASP 6.6.1, with our DFT code for the band gap and the permittivities, and pydefect 0.10.1 for the correction", "known_error": "Seven anion vacancies' levels were 0.5 eV from measured ones on average."}, "notes": ["The remaining notes are on the crystal's structure and ground state.", "The gap of a halide in r²SCAN+rVV10 is typically 25 to 35% too narrow, by our tests.", "With spin–orbit coupling a gap in r²SCAN+rVV10 is usually too narrow, so it needn't be nearer the real one than the gap without."], "caution": "Some of these results are doubtful; see the notes after them.", "structure": {"cell": {"a": 9.434, "b": 4.545, "c": 11.584}, "sites": [["Ba", "2e", 0.25, 0, 0.2472], ["Th", "2f", 0.25, 0.5, 0.7682], ["Br", "2e", 0.25, 0, 0.5899], ["Br", "2f", 0.25, 0.5, 0.0405], ["Br", "4i", 0.0717, 0, 0.8622], ["Br", "4j", 0.0366, 0.5, 0.3497]], "relaxed_in": "r²SCAN+rVV10", "starting_structure": "a calculated one from the Materials Project"}, "values": {"host_band_gap_eV": 4.0, "stable_charges": [1, 0], "further_charges_may_be_stable": true, "transition_levels": [{"charges": "+1/0", "above_valence_band_eV": null, "below_conduction_band_eV": null}]}, "ground_state": {"method": "r²SCAN+rVV10", "program": "our DFT code", "energy_above_hull_meV_per_atom": 45, "magnetic_order": "none"}, "notes_on_the_results": {"notes": ["Charges from +1 to −1 were calculated, in a supercell of 48 atoms whose images lie 10.5 Å apart. There, at one mean-value k-point, away from Γ, VASP relaxed seven defect structures with PBEsol, and then, with r²SCAN+rVV10, the best at each charge that the defect held. A relaxation stops, often at its first step in the second functional, once it is predicted to gain under 4 meV more in the first or 8 meV in the second, and that gain is counted. One that runs out of steps may have up to 50 meV left. The size correction (after Kumagai and Oba) uses a static permittivity of 7.4 to 14.3 by axis. Of three sites it is on the one that is lowest at a charge of +1, by 0.12 and 0.41 eV in PBEsol. Its other charges were started only there, and on another site its levels may differ. Of the four sites that Br has, only three were calculated.", "VASP then ran HSE06 on three of the defect's structures and on the perfect cell, with the atoms held. Those are the states that were stable in r²SCAN or might become so, and the hybrid hasn't tested any other charge. The valence-band top is the perfect cell's highest level, moved by r²SCAN's step from its k-point to the true top, and the gap of 4.0 eV is HSE06's by our DFT code. These values leave out spin–orbit coupling, which narrows the ground state's gap by 0.17 eV.", "As the Fermi level rises through the gap, the defect's charge goes from +1 to 0. (+1/0) isn't settled: at a charge of 0, the study in r²SCAN, with self-interaction taken out, traps its electron, and the hybrid binds it less than that study does, and by under 0.6 eV if at all, on a structure from that study. It isn't known whether the defect can turn negative.", "Counting from the valence-band top, the study from r²SCAN+rVV10's energies, in the same gap, has (+1/0) at 3.22 eV. That study's energy at a charge of 0 isn't plain r²SCAN's, whose self-interaction tends to spread a carrier. The trapped electron's energy is taken from its orbital, as calculated in the same structure without that carrier.", "At a charge of +1, its nearest Th (at first 3.15 Å away) moves about 0.5 Å outwards, its 2 nearest Ba (at first 3.30 Å away) move about 0.2 Å outwards, and its 4 nearest Br (at first 3.50 Å away) move about 0.2 Å inwards.", "With self-interaction taken out, the study in r²SCAN traps an electron 0.77 eV from the conduction-band bottom, at a charge of 0. Methods can differ by half an eV or more on such a carrier, even on one structure.", "Much of the conduction-band bottom lies on Th, whose 5f levels r²SCAN+rVV10 misplaces, so the defect's levels are less sure than usual.", "These further numbers aren't settled. A state at a charge of 0 isn't counted, since a carrier is bound less than in r²SCAN with its self-interaction taken out. If it is counted, then by HSE06's own states, at +1 and 0, (+1/0) lies 0.16 eV below the conduction-band bottom.", "No starting structure put a second electron into the first one's distortion, so a state with two may lie lower than any here, which would deepen its level or add one.", "HSE06 often makes so wide a gap too narrow, by a few tenths of an eV or, in the widest, by over 2 eV, so levels may lie further from one edge or both than is given, and one just inside the true gap may be missed."]}, "run_times": {"this_property": ["Our DFT code, r²SCAN single point, 2 runs (16 atoms): 12 s (20 k-points) and 25 s (84 k-points) on 4 vCPUs (AMD EPYC).", "Our DFT code, r²SCAN single point with band energies, 2 runs (16 atoms, 20 k-points): 8 s (bands at 26 k-points) and 18 s (bands at 55 k-points) on 16 vCPUs (AMD EPYC).", "Our DFT code, HSE06 single point with band energies (16 atoms, 20 k-points, bands at 2 k-points): 3.4 min on 16 vCPUs (Intel Xeon).", "Our DFT code, r²SCAN single point with band energies (16 atoms, 63 k-points, bands at 4 k-points): 12 s on 4 vCPUs (Intel Xeon).", "Our DFT code, r²SCAN DFPT Γ-point phonons, permittivity and Born charges with their ground state (16 atoms, 20 k-points, further k-points of its own for the field's response): 46 s on 16 vCPUs (Intel Xeon).", "pydefect, finite-size charge corrections, 11 runs: 2 to 4 s each on 4 vCPUs, summing to 25 s.", "Its runs, timed or not, include those on the perfect crystal, and the semilocal search for the defect's structures."]}}